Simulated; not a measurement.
{"formula": "Sm2TiO5", "space_group": "Pnma", "property": "electronic permittivity and Born charges", "method": {"name": "HSE06 perturbation theory, with the ions held, on the structure from r²SCAN", "program": "our DFT code", "known_error": "In our tests of HSE06 on 19 crystals without moments, the electronic permittivity was typically 2% from the measured one, and at worst 35% too low, but no tested crystal had 4f in the core."}, "notes": ["The indices and the reflectance, at normal incidence, hold well below the gap and above the vibrations, and the polarisability is by Clausius and Mossotti's relation. A single permittivity is a mean over directions, and the single index and the reflectance follow from the mean electronic permittivity. The principal indices are listed lowest first, and the birefringence is their spread.", "Tensors have x along a and y in the plane of a and b, and a Born tensor is that of the atom at its site's listed position, with a row for each direction of the field. An element's sites are numbered in the structure's order.", "The structure's stability wasn't tested in HSE06.", "The remaining notes are on the crystal's structure and ground state.", "Sm is calculated as trivalent, with its 4f electrons held in the core, so their moment and levels are left out. Its PAW file is pslibrary's, regenerated with an added f projector that was set by agreement with VASP.", "Sm's empty 4f level may really lie below the conduction band, and narrow the gap.", "The gap in r²SCAN is usually too narrow, unless a real 4f level lies inside it."], "caution": "The crystal's structure or ground state is in some doubt; see the notes after the results.", "structure": {"cell": {"a": 10.581, "b": 3.78, "c": 11.397}, "sites": [["Sm", "4c", 0.1096, 0.25, 0.2215], ["Sm", "4c", 0.1375, 0.25, 0.5557], ["Ti", "4c", 0.1789, 0.25, 0.8778], ["O", "4c", 0.0156, 0.25, 0.8434], ["O", "4c", 0.2232, 0.25, 0.0384], ["O", "4c", 0.2621, 0.25, 0.7298], ["O", "4c", 0.2646, 0.25, 0.3805], ["O", "4c", 0.4921, 0.25, 0.1044]], "relaxed_in": "r²SCAN", "starting_structure": "a calculated one from the Materials Project"}, "values": {"electronic_permittivity": 3.9, "refractive_index": 1.97, "principal_refractive_indices": [1.963, 1.977, 1.983], "birefringence": 0.021, "reflectance_below_the_gap": 0.107, "electronic_polarisability_Å3_per_formula_unit": 13.4, "electronic_permittivity_tensor": [[3.85, 0, 0], [0, 3.93, 0], [0, 0, 3.91]], "born_charges_e": [{"site": "Sm1", "mean": 4.1, "tensor": [[4.33, 0, -0.03], [0, 3.91, 0], [-0.39, 0, 4.06]]}, {"site": "Sm2", "mean": 3.83, "tensor": [[3.87, 0, 0.29], [0, 3.94, 0], [-0.05, 0, 3.69]]}, {"site": "Ti", "mean": 4.46, "tensor": [[3.74, 0, 0.17], [0, 5.0, 0], [0.47, 0, 4.64]]}, {"site": "O1", "mean": -2.28, "tensor": [[-3.67, 0, -0.79], [0, -1.84, 0], [-0.85, 0, -1.32]]}, {"site": "O2", "mean": -2.59, "tensor": [[-1.87, 0, -0.14], [0, -2.24, 0], [-0.27, 0, -3.67]]}, {"site": "O3", "mean": -2.57, "tensor": [[-2.26, 0, 0.35], [0, -2.4, 0], [0.36, 0, -3.03]]}, {"site": "O4", "mean": -2.46, "tensor": [[-1.6, 0, -0.03], [0, -3.97, 0], [0.12, 0, -1.8]]}, {"site": "O5", "mean": -2.5, "tensor": [[-2.54, 0, -0.11], [0, -2.4, 0], [-0.41, 0, -2.57]]}]}, "ground_state": {"method": "r²SCAN", "program": "our DFT code", "energy_above_hull_meV_per_atom": 0, "magnetic_order_without_4f_moments": "none"}, "notes_on_the_results": {"notes": ["The remaining notes are on the crystal's structure and ground state.", "Learned potentials relaxed some other structures of this formula and put them higher, and DFT didn't calculate them, so one may still be lower."]}, "run_times": {"this_property": ["Our DFT code, HSE06 single point (32 atoms, 6 k-points): 78 s on 16 vCPUs (AMD EPYC).", "Our DFT code, HSE06 DFPT permittivity and Born charges with their ground state (32 atoms, 6 k-points): 8.1 min on 16 vCPUs (AMD EPYC).", "Together these used 2.5 vCPU-hours."]}}